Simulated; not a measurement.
{"formula": "VWO4", "space_group": "Pbcn", "property": "electric field gradients and quadrupole couplings", "method": {"name": "r²SCAN+U (U = 1 eV on V and 3 eV on W)", "program": "dft", "known_error": "In our tests on 74 crystals, none a known magnet or with a U, 83 quadrupole couplings lay typically 10% from the measured ones, but small ones can be far off, and in four salts with nearly degenerate d orbitals Fe's Mössbauer splittings were mostly 1.6 to 3 times too large."}, "notes": ["The gradients are for atoms at rest. Vzz is the tensor's principal value of largest size. A coupling is the size of eQVzz/h, for the isotope's tabulated quadrupole moment Q (Stone, IAEA, INDC(NDS)-0833, 2021). A site's number counts its element's sites in the structure's order.", "Spin–orbit coupling is left out, which can move the gradients at and beside W. In our tests it moved some heavy elements' by next to nothing, and Bi's in Bi₂Se₃ by over half.", "We haven't compared a gradient at W with measurement, so the known error doesn't cover it.", "The gradients are those of the magnetic state, whose order, uneven filling of the orbitals or slight distortion can give a site a gradient or an asymmetry that the structure's symmetry forbids. Where it makes a site's atoms differ, the largest is given. An NQR line leaves out the hyperfine field of that order, which would split it.", "The remaining notes are on the crystal's structure and ground state.", "The magnetic orders were compared without spin–orbit coupling, which is strong on W, and can change which is lowest.", "r²SCAN+U can choose the wrong magnetic order, or give one to a crystal that really has none."], "caution": "Some of these results are doubtful; see the notes after them.", "structure": {"cell": {"a": 4.505, "b": 11.538, "c": 4.902}, "sites": [["V", "4c", 0, 0.0633, 0.25], ["W", "4c", 0, 0.322, 0.25], ["O", "8d", 0.232, 0.1918, 0.0752], ["O", "8d", 0.247, 0.0658, 0.5804]], "relaxed_in": "r²SCAN+U (U = 1 eV on V and 3 eV on W)", "starting_structure": "a calculated one from the Materials Project"}, "values": {"sites": {"V": {"Vzz_1e21_V_per_m2": -5.44, "asymmetry": 0.82, "Vzz_axis": "along b", "isotope": "51V", "quadrupole_coupling_size_MHz": 6.84, "highest_NQR_line_MHz": 1.36}, "W": {"Vzz_1e21_V_per_m2": 14.1, "asymmetry": 0.69}, "O1": {"Vzz_1e21_V_per_m2": 4.42, "asymmetry": 0.75, "isotope": "17O", "quadrupole_coupling_size_MHz": 2.73, "highest_NQR_line_MHz": 0.753}, "O2": {"Vzz_1e21_V_per_m2": -3.07, "asymmetry": 0.97, "isotope": "17O", "quadrupole_coupling_size_MHz": 1.9, "highest_NQR_line_MHz": 0.506}}}, "ground_state": {"method": "r²SCAN+U", "program": "dft", "energy_above_hull_meV_per_atom": 51, "magnetic_order": "ferromagnetic"}, "notes_on_the_results": {"notes": ["By Löwdin's projections, V's d orbitals hold 3.30 electrons, and dxy + dx²−y² − (dxz + dyz)/2 − dz² is −0.39, with z along the axis of Vzz. These counts move charge from anions to cations, so they compare only between sites with like neighbours, and to about 0.03 electron. A positive imbalance makes Vzz more positive, but uneven p orbitals, which aren't counted, often outweigh it.", "At W, O1 and O2, a coarser mesh of k-points may change the gradient by up to a quarter, or by 0.04 × 10²¹ V/m² where it is small.", "Where the asymmetry is near 1, Vzz's sign and axis say little.", "The remaining notes are on the crystal's structure and ground state.", "The crystal lies 51 meV per atom above another structure of this formula, one built by analogy with a form of CrWO₄, in space group Cmmm.", "The electrons with a U may settle in several states, and this is the lowest that a search found in this cell.", "The crystal comes out as a metal with its U, which suits insulators: a U favours moments, and an order of charges or orbitals that would open a gap can be missed."]}, "run_times": {"this_property": ["r²SCAN+U single point with electric field gradients, 2 runs (24 atoms, spin-polarised): 58 s (336 k-points) and 1.7 min (720 k-points) on 16 vCPUs (AMD EPYC).", "r²SCAN+U single point (24 atoms, 336 k-points, spin-polarised): 69 s on 16 vCPUs (AMD EPYC).", "Together these used 61 vCPU-minutes."]}}